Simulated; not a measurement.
{"formula": "Mo3Cr3Si2", "space_group": "R32", "property": "magnetic ground state among collinear orders", "method": {"name": "r²SCAN", "program": "dft", "known_error": "On metals of V to Ni other than oxides and halides in our tests, it told rightly whether a magnet has a net moment or is an antiferromagnet in 82 of 96, made strong magnets' net moments 14% too large on average, and gave moments to 13 of 22 that have no magnetic order. Its competing phases and elements may have used any of our builds. Put on one zero, their energies agreed within 0.13 meV per atom in nine of ten, but about one magnetic run in fifty ended in another state."}, "notes": ["The moments are spins alone, and a site's is that within a sphere whose radius is about 0.4 of its atom's shortest bond.", "The polarisation is averaged over about 0.1 eV.", "Moments that are too large can reverse the polarisation's sign, as they do in iron.", "r²SCAN puts the magnetic metals Cr, Fe and Co too low in energy beside many of their compounds, so one that has been made can seem unstable, most of all where that element is among its competing phases.", "In our tests r²SCAN made most magnetic metals' net moments too large, a few by over half. A weak moment can be several times too large, and even a large one may not be real."], "caution": "Some of these results are doubtful; see the notes after them.", "structure": {"cell": {"a": 6.666, "c": 8.147}, "sites": [["Mo", "9d", 0.2495, 0, 0], ["Cr", "9e", 0.7489, 0, 0.5], ["Si", "6c", 0, 0, 0.2583]], "relaxed_in": "r²SCAN", "starting_structure": "a calculated one from the Materials Project"}, "values": {"magnetic_order": "ferrimagnetic", "kind_of_order_is_decided_in_this_method": true, "net_moment_μB_per_formula_unit": 0.33, "magnetisation_T": 0.037, "site_moments_μB": {"Mo": [0.15, -0.14], "Cr": [0.8, -1.09]}, "spin_polarisation_at_fermi_level_percent": 2, "list_of_orders": [{"order": "the ground state's order (spins opposed in 2/3 of the Cr–Cr pairs at 2.87 Å and 2/3 at 2.89 Å)", "energy_meV_per_magnetic_atom": -5.4}, {"order": "spins opposed in all of the Cr–Cr pairs at 2.87 Å and half at 2.89 Å (0.2 to 0.6 μB on only 5/6 of the Cr)", "energy_meV_per_magnetic_atom": -0.6}, {"order": "spins opposed in all of the Cr–Cr pairs at 2.87 Å and 2/3 at 2.89 Å (0.2 to 0.6 μB on Cr)", "energy_meV_per_magnetic_atom": -0.5}, {"order": "no moments", "energy_meV_per_magnetic_atom": 0}]}, "ground_state": {"method": "r²SCAN", "program": "dft", "energy_above_hull_meV_per_atom": 74}, "notes_on_the_results": {"notes": ["By their coarse meshes of k-points, the list's energies can be several meV off.", "Spins are opposed in 2/3 of the Cr–Cr pairs at 2.88 Å and in 2/3 at 2.90 Å.", "This is the lowest state found from 16 collinear starts. The list's distances and energies, per Cr, are from rougher runs with fewer k-points, on the structure relaxed from parallel spins. With the two compared states relaxed and with the full k-points, this state lies 7.1 meV per Cr below the state without moments. The list leaves out further states, from 0.0 up."]}}